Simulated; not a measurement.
{"formula": "Y2SnN", "space_group": "P6_3/mmc", "property": "electric field gradients and quadrupole couplings", "method": {"name": "r²SCAN", "program": "dft", "known_error": "In our tests on 74 crystals, 83 quadrupole couplings of various elements lay typically 10% from the measured ones, and within 25% four times in five, though small ones can be far off."}, "notes": ["The gradients are for atoms at rest. Vzz is the tensor's principal value of largest size. A coupling is the size of eQVzz/h, for the isotope's tabulated quadrupole moment Q (Stone, IAEA, INDC(NDS)-0833, 2021).", "Spin–orbit coupling is left out, which can move the gradients at and beside Sn. In our tests it moved some heavy elements' by next to nothing, and Bi's in Bi₂Se₃ by over half."], "caution": "Some of these results are doubtful; see the notes after them.", "values": {"sites": {"Y": {"Vzz_1e21_V_per_m2": 1.11, "asymmetry": 0.0}, "Sn": {"Vzz_1e21_V_per_m2": -35.5, "asymmetry": 0.0}, "N": {"Vzz_1e21_V_per_m2": 0.2, "asymmetry": 0.0, "Vzz_axis": "along c", "isotope": "14N", "quadrupole_coupling_size_MHz": 0.097, "highest_NQR_line_MHz": 0.073}}}, "structure": {"cell": {"a": 3.546, "c": 15.278}, "sites": [["Y", "4f", "1/3", "2/3", 0.586], ["Sn", "2c", "1/3", "2/3", 0.25], ["N", "2a", 0, 0, 0]], "relaxed_in": "r²SCAN", "starting_structure": "a calculated one from the Alexandria database"}, "ground_state": {"method": "r²SCAN", "program": "dft", "energy_above_hull_meV_per_atom": 102, "magnetic_order": "none"}, "notes_on_the_results": {"notes": ["By Löwdin's projections, N's p orbital along the axis of Vzz holds 1.41 electrons, and the two across it 1.40 each on average. These counts move charge from anions to cations, so they compare only between sites with like neighbours, and to about 0.03 electron. In our tests an imbalance of under 0.2 electron followed the gradient poorly.", "At Y and Sn, a coarser mesh of k-points may change the gradient by up to a quarter, or by 0.04 × 10²¹ V/m² where it is small."]}, "run_times": {"this_property": ["r²SCAN single point with electric field gradients (8 atoms, 3,174 k-points): 9 s on 16 vCPUs (AMD EPYC).", "r²SCAN single point with electric field gradients (8 atoms, 1,620 k-points): 14 s on 4 vCPUs (AMD EPYC).", "r²SCAN single point (8 atoms, 784 k-points): 13 s on 4 vCPUs (AMD EPYC).", "Together these used 4.2 vCPU-minutes."]}}